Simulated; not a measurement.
{"formula": "CsCa(CO3)F", "space_group": "P-62m", "property": "relaxed structure and formation energy", "method": {"name": "r²SCAN", "program": "dft", "known_error": "On oxides and halides in our tests, it missed measured formation enthalpies by 0.07 eV per atom and volumes by 1% on average. Its competing phases and elements may have used any of our builds. Put on one zero, their energies agreed within 0.13 meV per atom in nine of ten, but about one magnetic run in fifty ended in another state."}, "notes": ["A learned potential took the relaxation's first steps, and DFT finished it. No distortion of lower symmetry was looked for, except any that an order of spins or orbitals brings, so the crystal may be unstable against one.", "The hull is built from a list of measured and predicted phases of these elements, in the same method. Most of those were relaxed by a learned potential and then loosely by DFT, which in a few left the potential's cell as it was.", "A label such as C1 counts that element's sites, in the structure's order.", "The formation energy is relative to bcc Cs, fcc Ca, graphite, O₂ molecules and F₂ molecules.", "Our list of phases has no other structure of this formula, so none was compared.", "The gap in r²SCAN is typically 20 to 30% too narrow, by our tests."], "values": {"formation_energy_eV_per_atom": -2.616, "energy_above_hull_meV_per_atom": 0, "cohesive_energy_eV_per_atom": 5.44, "band_gap_eV": 5.2, "gap_is_direct": true, "least_direct_gap_eV": 5.2, "density_g_per_cm3": 3.7, "volume_Å3_per_atom": 16.16, "magnetic_order": "none", "dimensions_of_bonding": 3, "is_polar": false, "nearest_neighbours_Å": {"C–O": 1.29, "Ca–F": 2.27, "Cs–O": 3.09}, "neighbours": {"Cs": "8 O (4 at 3.09 and 4 at 3.19 Å), 3 F (1 at 3.13 and 2 at 3.19 Å) and 2 C at 3.45 Å [4 more C at 4.07 Å]", "Ca": "2 F at 2.27 Å and 5 O (1 at 2.30, 2 at 2.48 and 2 at 2.51 Å) [distorted CaF₂O₅ pentagonal bipyramid]", "C1": "3 O at 1.29 Å and 6 Cs at 3.45 Å", "C2": "3 O at 1.29 Å", "O1": "1 C at 1.29 Å, 1 Ca at 2.30 Å and 4 Cs at 3.19 Å", "O2": "1 C at 1.29 Å, 2 Ca at 2.48 and 2.51 Å and 2 Cs at 3.09 Å", "F": "2 Ca at 2.27 Å (179° apart) and 3 Cs (1 at 3.13 and 2 at 3.19 Å)"}, "shortest_distances_of_other_pairs_Å": {"Cs–Ca": 3.85}, "lowest_mixture_of_other_formulas": [{"formula": "Cs2Ca(CO3)2", "space_group": "R-3m", "share_of_atoms": 0.524, "formation_energy_eV_per_atom": -2.135, "structure_is_from": "OQMD"}, {"formula": "CaCO3", "space_group": "R-3c", "share_of_atoms": 0.238, "formation_energy_eV_per_atom": -2.433, "structure_is_from": "the Materials Project"}, {"formula": "CsCaF3", "space_group": "Pm-3m", "share_of_atoms": 0.238, "formation_energy_eV_per_atom": -3.74, "structure_is_from": "the Materials Project"}], "energy_above_that_mixture_meV_per_atom": -28}, "measured": ["Measured at an unlisted temperature: a = 9.300 Å and c = 4.540 Å (Zou et al., Journal of the American Chemical Society, 2011; COD 4107202). The relaxed volume is 0.2% smaller. In the measured cell, the relaxed fractional coordinates put every atom within 0.02 Å of its measured place.", "Measured: volume 16.19 Å³/atom (293 K, diffraction)."], "structure": {"cell": {"a": 9.282, "c": 4.549}, "sites": [["Cs", "3f", 0.279, 0, 0], ["Ca", "3g", 0.6135, 0, 0.5], ["C", "1b", 0, 0, 0.5], ["C", "2d", "1/3", "2/3", 0.5], ["O", "3g", 0.8614, 0, 0.5], ["O", "6k", 0.2068, 0.5183, 0.5], ["F", "3f", 0.6158, 0, 0]], "relaxed_in": "r²SCAN", "before_relaxation": {"source": "a measured one from the Crystallography Open Database", "space_group": "P-62m", "cell": {"a": 9.3, "c": 4.54}, "sites": [["Cs", "3f", 0.2798, 0, 0], ["Ca", "3g", 0.6143, 0, 0.5], ["C", "1b", 0, 0, 0.5], ["C", "2d", "1/3", "2/3", 0.5], ["O", "3g", 0.8619, 0, 0.5], ["O", "6k", 0.2066, 0.5184, 0.5], ["F", "3f", 0.6172, 0, 0]]}}, "notes_on_the_results": {"notes": ["Through its 5 O and 2 F, Ca shares edges with 2 C, and corners with 6 Ca and 1 C. Through its 3 O, C1 shares corners with 3 Ca. Through its 3 O, C2 shares edges with 3 Ca. That count leaves out Cs.", "The relaxed crystal is itself among the listed phases, one from the Materials Project, and the Materials Project or the COD lists a sample in its space group.", "No moments survive from a start with parallel spins.", "The band gap is direct, at Γ."]}, "run_times": {"relaxation_and_ground_state": ["r²SCAN single point, 2 runs (21 atoms): 18 s (45 k-points, spin-polarised) and 21 s (128 k-points) on 4 vCPUs (AMD EPYC).", "r²SCAN relaxation (21 atoms, 45 k-points, 4 steps): 18 s on 4 vCPUs (AMD EPYC).", "r²SCAN single point with band energies (21 atoms, 45 k-points, bands at 49 k-points): 13 s on 16 vCPUs (AMD EPYC).", "r²SCAN single point with band energies (21 atoms, 45 k-points, bands at 3 k-points): 15 s on 4 vCPUs (AMD EPYC).", "Together these used 8.3 vCPU-minutes."]}}